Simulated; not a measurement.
{"formula": "Li5TiP3", "space_group": "C2/c", "property": "band gap", "method": {"name": "HSE06, without phonons or spin–orbit coupling, but for the values that name the coupling", "program": "dft", "known_error": "In our tests on 150 semiconductors to which it gave 1 to 4 eV, HSE06 missed the measured gap by 0.3 eV on average, and was up to about 1 eV too narrow in ionic ones."}, "notes": ["HSE06's band edges were sought on its k-mesh, at points where the ground state's bands lie at or near their edges, and where its own levels pointed to a narrower gap. So a place that symmetry doesn't fix is usually taken from those bands, and is only rough.", "Coordinates of k are in the reciprocal axes of the conventional cell."], "values": {"band_gap_eV": 1.26, "gap_type": "indirect", "valence_top_at": "near k = (0, 0.58, 0)", "conduction_bottom_at": "Γ", "least_direct_gap_eV": 1.5, "least_direct_gap_at": "Γ", "band_gap_with_spin_orbit_eV": 1.26}, "structure": {"cell": {"a": 13.05, "b": 5.875, "c": 8.223, "beta": 108.35}, "sites": [["Li", "4e", 0, 0.2716, 0.25], ["Li", "8f", 0.1703, 0.2411, 0.5733], ["Li", "8f", 0.1716, 0.2602, 0.0976], ["Ti", "4e", 0, 0.766, 0.25], ["P", "4a", 0, 0, 0], ["P", "8f", 0.154, 0.4656, 0.826]], "relaxed_in": "r²SCAN", "starting_structure": "a calculated one from the Materials Project"}, "ground_state": {"method": "r²SCAN", "program": "dft", "energy_above_hull_meV_per_atom": 12, "band_gap_eV": 0.86, "magnetic_order": "none"}, "notes_on_the_results": {"notes": ["Spin–orbit coupling doesn't change the gap in r²SCAN on this structure, and so is taken not to change HSE06's."]}, "run_times": {"this_property": ["HSE06 single point with band energies (18 atoms, 50 k-points, bands at 5 k-points): 26 s on 16 vCPUs (Intel Xeon).", "r²SCAN+SOC single point with band energies (18 atoms, 50 k-points, with a search for the band edges over many further k-points): 18 s on 16 vCPUs (Intel Xeon).", "Together these used 12 vCPU-minutes.", "Of these, the runs added for a study of the band edges with spin–orbit coupling (methods run: r²SCAN+SOC) used 4.8 vCPU-minutes.", "A calculation may also rest on runs that weren't added for it."]}}